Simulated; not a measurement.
{"formula": "K2B6H6", "space_group": "Fm-3m", "property": "orbital make-up of the electronic states", "method": {"name": "r²SCAN, with Löwdin's projections of the states", "program": "our DFT code", "known_error": "In our tests on 61 crystals, our DFT code and VASP agreed within 0.05 eV on a centre and 1 point on a share nine times in ten, but another choice of orbitals often changes a share by 10 to 60% of itself, and typically moves a centre by 0.1 eV, or by 0.3 for an early metal's d and 0.7 for a metal's p."}, "notes": ["Our DFT code projects the states on free atoms' orbitals, made orthogonal by Löwdin's method, and our own script averages over energy, so counts and shares are approximate.", "A shell's centre is the mean energy of the middle 80% of its filled states, over all its element's atoms, and its marks are the means around their 10% and 90% points. Its count includes its share of the bonds, so a formally empty shell has one too.", "Energies are from the valence-band top, and states are counted down to −12 eV, or −17 for K 3p and B 2p. A shell may have gaps between its marks, so its centre is a mean and needn't be a level. Weight in a distant band can pull a mark far out, and the centre too.", "The shares of the highest filled and the lowest empty state are means over any states that are degenerate with them. Those within 0.3 eV can differ, since a flatter band nearby can outweigh that state.", "The rest of the states lies in shells that aren't named, such as most elements' outer s, or in no orbital, as between the atoms. Most metals' empty p shells aren't projected on, so their neighbours' counts and shares take in part of that weight.", "The remaining notes are on the crystal's structure and ground state.", "The gap in r²SCAN is typically 20 to 30% too narrow, by our tests."], "structure": {"cell": {"a": 8.782}, "sites": [["K", "8c", 0.25, 0.25, 0.25], ["B", "24e", 0.1387, 0, 0], ["H", "24e", 0.2755, 0, 0]], "relaxed_in": "r²SCAN", "starting_structure": "a measured one from the Crystallography Open Database"}, "values": {"filled_shells": {"K 3p": {"electrons_per_atom": 6.0, "centre_eV": -12.31, "lower_mark_eV": -12.4, "upper_mark_eV": -12.2}, "B 2p": {"electrons_per_atom": 2.6, "centre_eV": -2.3, "lower_mark_eV": -8.3, "upper_mark_eV": -0.1}, "H 1s": {"electrons_per_atom": 1.0, "centre_eV": -3.7, "lower_mark_eV": -6.3, "upper_mark_eV": -1.4}}, "shares_within_0.3_eV_of_the_valence_band_top_percent": {"B 2p": 98, "the rest": 2}, "shares_within_0.3_eV_of_the_conduction_band_bottom_percent": {"B 2p": 68, "H 1s": 1, "the rest": 31}, "shares_of_the_highest_filled_state_percent": {"B 2p": 99, "the rest": 1}, "shares_of_the_lowest_empty_state_percent": {"B 2p": 67, "the rest": 33}}, "ground_state": {"method": "r²SCAN", "program": "our DFT code", "energy_above_hull_meV_per_atom": 33, "magnetic_order": "none"}, "notes_on_the_results": {"notes": ["The highest energy at which K 3p holds most of the states is −12.16 eV, and the next band begins 5.55 eV above that."]}, "run_times": {"this_property": ["Our DFT code, r²SCAN single point with density of states (14 atoms, 5×5×5 k-mesh, 11×11×11 k-mesh for the density of states): 3 s on 16 vCPUs (AMD EPYC)."]}}